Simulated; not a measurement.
{"formula": "Sr6Bi2AsSe", "space_group": "P2_1/c", "property": "orbital make-up of the electronic states", "method": {"name": "r²SCAN+rVV10, with Löwdin's projections of the states", "program": "our DFT code", "known_error": "In our tests on 61 crystals, our DFT code and VASP agreed within 0.05 eV on a centre and 1 point on a share nine times in ten, but another choice of orbitals often changes a share by 10 to 60% of itself, and typically moves a centre by 0.1 eV, or by 0.3 for an early metal's d and 0.7 for a metal's p."}, "notes": ["Our DFT code projects the states on free atoms' orbitals, made orthogonal by Löwdin's method, and our own script averages over energy, so counts and shares are approximate.", "A shell's centre is the mean energy of the middle 80% of its filled states, over all its element's atoms, and its marks are the means around their 10% and 90% points. Its count includes its share of the bonds, so a formally empty shell has one too.", "Energies are from the Fermi level, and states are counted down to −17 eV. A shell may have gaps between its marks, so its centre is a mean and needn't be a level. Weight in a distant band can pull a mark far out, and the centre too.", "Densities of states are of both spins, and are converged to about 5%, except beside narrow peaks and in dips. Those at the Fermi level are averaged over about 0.1 eV, so beside a steep edge they take in its tail.", "The rest of the states lies in shells that aren't named, such as most elements' outer s, or in no orbital, as between the atoms. Most metals' empty p shells aren't projected on, so their neighbours' counts and shares take in part of that weight.", "The empty d shell of Sr is projected on for the shares, and not for the counts.", "The d shell of Sr is wide enough to take in part of the neighbours' states, so its weight at the Fermi level can be too high.", "These states are calculated without spin–orbit coupling, which would split Bi 6p and Se 4p."], "caution": "The crystal's structure or ground state is in some doubt; see the notes after the results.", "structure": {"cell": {"a": 7.69, "b": 8.703, "c": 13.577, "beta": 124.27}, "sites": [["Sr", "4e", 0.1149, 0.0493, 0.248], ["Sr", "4e", 0.2377, 0.6935, 0.063], ["Sr", "4e", 0.3852, 0.1848, 0.0639], ["Bi", "4e", 0.2899, 0.0957, 0.7479], ["As", "2a", 0, 0, 0], ["Se", "2d", 0.5, 0, 0.5]], "relaxed_in": "r²SCAN+rVV10", "starting_structure": "a calculated one from the Alexandria database"}, "values": {"filled_shells": {"Bi 6s": {"electrons_per_atom": 1.8, "centre_eV": -10.76, "lower_mark_eV": -10.8, "upper_mark_eV": -10.6}, "Bi 6p": {"electrons_per_atom": 4.9, "centre_eV": -2.15, "lower_mark_eV": -3.0, "upper_mark_eV": -1.6}, "As 4s": {"electrons_per_atom": 1.8, "centre_eV": -10.38, "lower_mark_eV": -10.4, "upper_mark_eV": -9.9}, "As 4p": {"electrons_per_atom": 5.0, "centre_eV": -2.29, "lower_mark_eV": -3.0, "upper_mark_eV": -1.6}, "Se 4p": {"electrons_per_atom": 5.4, "centre_eV": -4.1, "lower_mark_eV": -4.3, "upper_mark_eV": -2.9}}, "states_at_the_fermi_level_per_eV_per_atom": 0.26, "mean_states_per_eV_per_atom_in_ranges_from_the_fermi_level": {"−1.5 to 0 eV": 0.11, "−0.3 to 0 eV": 0.31, "0 to 0.3 eV": 0.25, "0 to 1.5 eV": 0.69}, "shares_at_the_fermi_level_percent": {"Sr 4d": 70, "Bi 6p": 7, "As 4p": 1, "Bi 6s": 1, "Se 4p": 1, "the rest": 20}, "states_at_the_fermi_level_per_eV_per_atom_of_its_element": {"Sr 4d": 0.3, "Bi 6s": 0.012, "Bi 6p": 0.087, "As 4s": 0.007, "As 4p": 0.034, "Se 4p": 0.018}}, "ground_state": {"method": "r²SCAN+rVV10", "program": "our DFT code", "energy_above_hull_meV_per_atom": 104, "magnetic_order": "ferromagnetic", "kind_of_order_is_decided_in_this_method": false}, "notes_on_the_results": {"notes": ["Within 1.5 eV of the Fermi level the density of states, per eV and atom and averaged over about 0.1 eV, is highest (1.01) at +1.35 eV. Unaveraged, it is under 0.002, as in a gap or a very light band, from about −1.36 to −0.71 eV.", "The remaining notes are on the crystal's structure and ground state.", "The magnetic order is undecided, since a rougher run with opposed spins, which are slight within the atomic spheres, ended near or below parallel spins and wasn't followed up. DFT often gives a metal weak moments that the real one lacks, so this one's may not be real."]}, "run_times": {"this_property": ["Our DFT code, r²SCAN+rVV10 single point with density of states, 2 runs (20 atoms, 80 k-points, 432-point k-mesh for the density of states, spin-polarised): 5.8 to 10 min each on 16 vCPUs.", "Of these, the runs added for the analysis of the shells (methods run: r²SCAN+rVV10) used 2.8 vCPU-hours.", "Of these, the runs added for the analysis of the Fermi level (methods run: r²SCAN+rVV10) used 92 vCPU-minutes.", "A calculation may also rest on runs that weren't added for it."]}}